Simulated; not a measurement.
{"formula": "BaSeO4", "space_group": "Pnma", "property": "Seebeck coefficient against doping and temperature", "of": {"carriers": "electrons"}, "method": {"name": "Boltzmann equation at a constant relaxation time, on r²SCAN's bands with spin–orbit coupling", "program": "The DFT code and BoltzTraP2 26.3.1", "known_error": "In our only tests with gaps over 1 eV in r²SCAN, on three oxides and TiCoSb, whose gaps reach 2.2 eV, it fell short of all 14 measured coefficients, typically by a third. Our checks add no k-points between the lines that a note describes, so a value can occasionally be off by several times what they show, above all where many bands cross near an edge, as in a supercell."}, "notes": ["Each mass is that of one parabolic band with as many electrons and the same conductivity or Seebeck coefficient.", "The values without an axis are for grains of all orientations side by side.", "While one sign of carrier conducts, the coefficient depends on how the relaxation time changes with energy, and not on its length. The second set of values has scattering in proportion to the density of states, which in doped crystals missed measurements by more, nearly always falling short, and sometimes had the wrong sign.", "The highest power factor is sought among the dopings of 10¹⁷ to 10²¹ per cm³ that give the coefficient the carriers' own sign, and leave the Fermi level within 0.5 eV of the gap.", "Doping only moves the Fermi level in the static crystal's bands, which is crude at 10²¹ per cm³. Phonon drag and polarons are left out, and whether the crystal can be so doped or so heated isn't calculated.", "The remaining notes are on the crystal's structure and ground state.", "The gap in r²SCAN is typically 20 to 30% too narrow, by our tests."], "caution": "Some of these results are doubtful; see the notes after them.", "structure": {"cell": {"a": 9.043, "b": 5.694, "c": 7.383}, "sites": [["Ba", "4c", 0.1819, 0.25, 0.1583], ["Se", "4c", 0.0649, 0.25, 0.6847], ["O", "4c", 0.2022, 0.25, 0.5388], ["O", "4c", 0.4018, 0.25, 0.911], ["O", "8d", 0.0808, 0.0158, 0.8157]], "relaxed_in": "r²SCAN", "starting_structure": "a measured one from the Crystallography Open Database"}, "values": {"net_doping_per_cm3": [1e+18, 1e+19, 1e+20, 1e+21], "seebeck_coefficient_microvolt_per_K": {"300 K": [-420, -228, -77, null], "600 K": [-511, -315, -138, -39], "900 K": [-566, -369, -183, -58]}, "seebeck_coefficient_with_scattering_by_density_of_states_microvolt_per_K": {"300 K": [-372, -184, -47, null], "600 K": [-459, -264, -93, 2], "900 K": [-510, -313, -129, -2]}, "seebeck_coefficient_by_axis_microvolt_per_K": {"a": {"300 K": [-419, -227, -76, null], "600 K": [-509, -313, -135, -29], "900 K": [-561, -364, -178, -41]}, "b": {"300 K": [-420, -228, -78, null], "600 K": [-513, -317, -140, -42], "900 K": [-569, -372, -186, -66]}, "c": {"300 K": [-420, -228, -77, null], "600 K": [-512, -316, -139, -43], "900 K": [-568, -371, -185, -63]}}, "conductivity_over_relaxation_time_1e18_per_ohm_m_s": {"300 K": [0.048, 0.48, 4.5, null], "600 K": [0.045, 0.45, 4.3, 29], "900 K": [0.042, 0.42, 4.0, 28]}, "conductivity_over_relaxation_time_by_axis_1e18_per_ohm_m_s": {"a": {"300 K": [0.046, 0.46, 4.2, null], "600 K": [0.043, 0.43, 4.0, 24], "900 K": [0.039, 0.39, 3.7, 23]}, "b": {"300 K": [0.05, 0.5, 4.7, null], "600 K": [0.047, 0.47, 4.5, 33], "900 K": [0.045, 0.45, 4.3, 32]}, "c": {"300 K": [0.049, 0.48, 4.5, null], "600 K": [0.046, 0.46, 4.3, 30], "900 K": [0.043, 0.43, 4.1, 30]}}, "fermi_level_above_the_conduction_band_bottom_eV": {"300 K": [-0.06, 0.01, 0.13, null], "600 K": [-0.18, -0.05, 0.11, 0.5], "900 K": [-0.32, -0.14, 0.08, 0.48]}, "conductivity_mass_in_electron_masses": {"300 K": [0.58, 0.59, 0.63, null], "600 K": [0.62, 0.62, 0.66, 0.97], "900 K": [0.66, 0.67, 0.7, 1.0]}, "seebeck_mass_in_electron_masses": {"300 K": [0.56, 0.56, 0.58, null], "600 K": [0.57, 0.57, 0.59, 0.65], "900 K": [0.59, 0.59, 0.6, 0.66]}, "highest_power_factor_over_relaxation_time_1e10_W_per_m_K2_s": {"300 K": 3.0, "600 K": 8.2, "900 K": 14}, "doping_at_that_power_factor_per_cm3": {"300 K": 4e+19, "600 K": 1e+20, "900 K": 2e+20}, "seebeck_coefficient_at_that_power_factor_microvolt_per_K": {"300 K": -135, "600 K": -138, "900 K": -143}, "gap_of_these_bands_eV": 4.88}, "ground_state": {"method": "r²SCAN", "program": "dft", "energy_above_hull_meV_per_atom": 0, "magnetic_order": "none"}, "notes_on_the_results": {"notes": ["The bands have a gap of 4.88 eV, against a gap of 4.87 eV without spin–orbit coupling.", "Within 0.3 eV of their bottom, the conduction bands have minima at Γ (one valley).", "The sums count the calculated bands' states within 1.2 eV of the band edges, with BoltzTraP2's limit on the Fermi function's argument (fd._FD_XMAX) set to 60. For the second set, our script finds the mean squared velocity at each energy in bins of 0.005 meV, on up to eight randomly shifted k-meshes.", "BoltzTraP2 interpolated the bands from 414 k-points that symmetry leaves distinct, and misses further points near the edges by about 1 meV. The crystal's lattice planes lie up to 9.0 Å apart, so each k-point near a band edge was put on a line of 16 across the zone, at right angles to those planes. As a check, the sums were repeated with lines of half as many, and with a Fourier series that is smoother from one line to the next, each time with other random shifts. That changes the given tables of Seebeck coefficients and conductivities by 2% or less, with a coefficient's size taken as at least 86 μV/K and at most 500.", "A null Seebeck coefficient at one doping is where the Fermi level would lie over 0.5 eV beyond the gap, which wasn't calculated."]}, "run_times": {"this_property": ["r²SCAN+SOC single point with band energies, 3 runs (24 atoms, 24 k-points): from 20 s (bands at 13 k-points) to 49 s (bands at 68 k-points) on 16 vCPUs (AMD EPYC), summing to 1.7 min.", "r²SCAN+SOC single point with band energies, 2 runs (24 atoms, 24 k-points): 3.9 min (bands at 170 k-points) and 4.1 min (bands at 171 k-points) on 16 vCPUs (Intel Xeon).", "BoltzTraP2, band interpolation and Boltzmann transport, 3 runs (24 atoms, 22 bands): from 20 s (414 irreducible k-points) to 28 s (224 irreducible k-points) on 4 vCPUs (AMD EPYC), summing to 68 s.", "BoltzTraP2, band interpolation and search for valleys (24 atoms, 22 bands, 79 irreducible k-points): 4 s on 4 vCPUs (AMD EPYC).", "Together these used 2.7 vCPU-hours."]}}